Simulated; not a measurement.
{"formula": "TiICl2", "space_group": "P-1", "property": "Bader charges", "method": {"name": "r²SCAN+U+rVV10 (U = 1.4 eV on Ti), with Bader's analysis of the density", "program": "our DFT code", "known_error": "In our tests on over 100 crystals, our DFT code's and VASP's mean charges of an element differed by 0.01 e in the median, and by about 0.3 e at most, in perchlorates, where our DFT code's match a calculation with all the electrons."}, "notes": ["A Bader charge is not an oxidation state: in a salt it's usually smaller, and in an alloy it also counts how the atoms share the space.", "Our own script averages the atoms' charges, and gives any maximum of the density on a bond between two like atoms of a non-metal or metalloid to those atoms.", "The values leave out spin–orbit coupling.", "The remaining notes are on the crystal's structure and ground state.", "In our tests on five chlorides and bromides, the gap in r²SCAN with a U was up to 1.5 eV too narrow.", "r²SCAN+U+rVV10 can choose the wrong magnetic order, or give one to a crystal that really has none.", "A U can give moments to a compound with one d electron that really has none, as it does the metal SrVO₃, and VO₂, whose ions really pair."], "caution": "The crystal's structure or ground state is in some doubt; see the notes after the results.", "values": {"mean_charges_e": {"Ti": 1.82, "I": -0.49, "Cl": -0.66}, "mean_basin_volumes_Å3": {"Ti": 10.2, "I": 44.9, "Cl": 30.4}}, "structure": {"cell": {"a": 6.17, "b": 6.722, "c": 7.315, "alpha": 63.55, "beta": 66.81, "gamma": 62.92}, "sites": [["Ti", "2i", 0.1685, 0.1631, 0.5002], ["I", "2i", 0.2449, 0.5941, 0.2459], ["Cl", "2i", 0.0613, 0.7921, 0.7205], ["Cl", "2i", 0.4362, 0.0526, 0.7167]], "relaxed_in": "r²SCAN+U+rVV10 (U = 1.4 eV on Ti)", "starting_structure": "a calculated one, made by putting other elements into a structure from the Materials Project or the Crystallography Open Database and relaxing it with the learned potential PET-OMat"}, "ground_state": {"method": "r²SCAN+U+rVV10", "program": "our DFT code", "energy_above_hull_meV_per_atom": 9, "magnetic_order": "ferromagnetic", "kind_of_order_is_decided_in_this_method": false}, "notes_on_the_results": {"notes": ["The remaining notes are on the crystal's structure and ground state.", "The magnetic order is undecided, since the lowest states are too close to rank with confidence.", "The gap depends on the order: in r²SCAN+U+rVV10 and on the same k-points, another state, with opposed spins and no net moment, has a gap that is 0.07 eV wider."]}, "run_times": {"this_property": ["Our DFT code, r²SCAN+U+rVV10 single point with Bader charges (8 atoms, 256 k-points, spin-polarised): 2.0 min on 16 vCPUs (Intel Xeon)."]}}